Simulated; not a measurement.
{"formula": "Na3PdGa3O8", "space_group": "R-3m", "property": "effective masses", "method": {"name": "r²SCAN without spin–orbit coupling or phonons, as the bare bands' conductivity masses, averaged over each edge's carriers at 300 K", "program": "The DFT code and BoltzTraP2 26.3.1", "known_error": "We have no test on the edges of a gap that may lie between d levels, whose masses depend strongly on the functional."}, "notes": ["A carrier's mass is the harmonic mean over directions.", "The distance to the next band is the least at one k-point, among the states within 0.1 eV of the edge.", "Values are capped at 50 mₑ. A heavier mass is only rough, and the interpolation's noise can make it far too light.", "Coordinates of k are in the reciprocal axes of the conventional cell.", "The remaining notes are on the crystal's structure and ground state.", "In our tests on compounds of Rh, Ir, Pd, Pt or Au with oxygen or a halogen, the gap in r²SCAN was typically 30 to 50% narrower than HSE06's, which may itself be too wide."], "structure": {"cell": {"a": 5.958, "c": 16.108}, "sites": [["Na", "9d", 0.5, 0, 0.5], ["Pd", "3a", 0, 0, 0], ["Ga", "9e", 0.5, 0, 0], ["O", "6c", 0, 0, 0.2678], ["O", "18h", 0.1666, 0.8334, 0.0642]], "relaxed_in": "r²SCAN", "starting_structure": "a calculated one from the Alexandria database"}, "values": {"electron_mass_mₑ": 1.0, "electron_masses_by_direction_mₑ": {"in the ab plane": 0.8, "along c": 2.0}, "electron_density_of_states_mass_mₑ": 2.2, "effective_density_of_conduction_states_at_300_K_per_cm3": 8.1e+19, "conduction_bottom_at": "zone-boundary point k = (0, 0.5, 1)", "distance_to_the_next_conduction_band_eV": 0.74, "hole_mass_mₑ": 2.7, "hole_masses_by_direction_mₑ": {"in the ab plane": 1.8, "along c": "over 50"}, "hole_density_of_states_mass_mₑ": 8.0, "effective_density_of_valence_states_at_300_K_per_cm3": 5.7e+20, "valence_top_at": "Γ", "distance_to_the_next_valence_band_eV": 0.0}, "ground_state": {"method": "r²SCAN", "program": "dft", "energy_above_hull_meV_per_atom": 0, "magnetic_order": "none"}, "notes_on_the_results": {"notes": ["Holes, whose edge lies at Γ: 1.80 mₑ in the ab plane and 180 along c, with a harmonic mean of 2.69. Their density-of-states mass, with all bands and valleys, is 8.04 mₑ. Two bands meet at the edge, to within 5 meV."]}, "run_times": {"this_property": ["r²SCAN single point with band energies, 2 runs (15 atoms, 4×4×4 k-mesh): 13 s (bands at 1 k-point) and 15 s (bands at 44 k-points) on 4 vCPUs (Intel Xeon).", "r²SCAN single point with band energies, 4 runs (15 atoms, 4×4×4 k-mesh): from 6 s (bands at 276 k-points) to 13 s (bands at 320 k-points) on 16 vCPUs, summing to 35 s.", "BoltzTraP2, band interpolation and Boltzmann transport (15 atoms, 4 bands, 530 irreducible k-points): 10 s on 4 vCPUs (AMD EPYC).", "Together these used 12 vCPU-minutes."]}}